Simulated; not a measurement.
{"formula": "Hf3Ge", "space_group": "P4_2/n", "property": "surface energy and work function", "of": {"face": "(1 0 0)", "termination": "Hf, with Ge at 0.15 Å and Hf at 0.60 Å beneath it as cut"}, "method": {"name": "r²SCAN on a slab", "program": "dft", "known_error": "In our r²SCAN tests, work functions were 0.2 eV too low on average and up to 0.7 (37 faces of 16 crystals), and five elements' mean surface energies within 21% of measurement; compounds' are untested."}, "notes": ["The surface stress is rough: in our test on one face of a metal, it went from 0.8 to 1.9 N/m with the mesh and the thickness.", "The cut breaks 33.8 Hf–Hf (2.96 to 3.74 Å) and 13.5 Hf–Ge (2.77 to 2.85 Å) bonds per nm², for the two new faces together.", "The slab is bare and stoichiometric. A learned potential (PET-OMat) chose its cut and starting positions, from which r²SCAN relaxed it. A reconstruction may have been missed, and no other thickness was tried.", "The values leave out spin–orbit coupling."], "values": {"surface_energy_J_per_m2": 2.0, "work_function_eV": 3.62, "tensile_surface_stress_averaged_over_directions_N_per_m": 1.4, "outer_atoms_move_out_from_slab_middle_A": {"Hf": -0.12}}, "structure": {"origin_choice": 2, "cell": {"a": 10.936, "c": 5.417}, "sites": [["Hf", "8g", 0.034, 0.5686, 0.2446], ["Hf", "8g", 0.1096, 0.2224, 0.0284], ["Hf", "8g", 0.1428, 0.6677, 0.7242], ["Ge", "8g", 0.0463, 0.2087, 0.5359]], "relaxed_in": "r²SCAN", "starting_structure": "a calculated one from the Materials Project", "slab": {"atoms": 32, "thickness_A": 10.9, "surface_cell": {"a": 5.42, "b": 10.94, "gamma": 90.0}}}, "ground_state": {"method": "r²SCAN", "program": "dft", "energy_above_hull_meV_per_atom": 19, "magnetic_order": "none"}, "run_times": {"this_property": ["The learned potential PET-OMat, first guess at the structure, which DFT may not use (32 atoms): 13 s on 4 vCPUs (AMD EPYC).", "The learned potential PET-OMat, screening and relaxations of candidate slabs, 3 runs (at most 112 atoms): from 64 s (1 face) to 6.9 min (12 faces) on 16 vCPUs (AMD EPYC), summing to 9.7 min.", "r²SCAN relaxation in a fixed cell (64 atoms, 21 k-points, cell with vacuum, 6 steps): 8 s on one H100 GPU.", "r²SCAN relaxation in a fixed cell, 3 runs (cell with vacuum): from 76 s (32 atoms, 28 k-points, 5 steps) to 3.1 min (64 atoms, 16 k-points, 6 steps) on 16 vCPUs (AMD EPYC), summing to 7.1 min.", "r²SCAN single point, 4 runs: from 70 s (32 atoms, 300 k-points) to 2.2 min (64 atoms, 25 k-points, cell with vacuum) on 16 vCPUs (AMD EPYC), summing to 7.4 min.", "r²SCAN single point (32 atoms, 360 k-points): 7 s on one H100 GPU.", "r²SCAN single point, 2 runs (32 atoms): 2.4 min (50 k-points, cell with vacuum) and 3.9 min (300 k-points) on 4 vCPUs.", "Together these used 6.9 vCPU-hours and 14 s of an H100.", "These runs were for 4 cuts of its faces together."]}}